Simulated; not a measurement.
{"material": "amorphous SiO₂/largely crystalline HfO₂ with an oxide layer of 75% Sn and 25% C", "family": "dipole layers between amorphous silica and largely crystalline hafnia", "design": {"dopant": "C", "codopant": "Sn", "share": 75}, "added_cations_1e14_per_cm2": {"C": 1.81, "Sn": 5.44}, "method": "Learned potentials made this structure. NEP89 quenched the two films, and PET-MAD relaxed them, and then, with every mass set to 25 u, melted the middle of the stack at 5000 K, held it at 3200 K for 4.5 ps, cooled it to 1400 K in 9 ps and then to 100 K, and relaxed it. r²SCAN at 500 eV (PAW, Γ point, dipole correction) then relaxed it for up to 12 steps, towards 0.12 eV/Å. Atoms tagged 0 stayed where the potentials put them, and those tagged 2 moved as one body. The undoped stacks' and crystalline oxides' values were calculated beforehand in the DFT code, with the same PAW files. A threshold shift is the vacuum step of a blank, which is the same stack with a layer of HfO₂, less this stack's. In trials with C alone, no chain of bonds joined the silica to the hafnia in 12 of 16 cells. The shift of such a cell is that of two separate faces with the oxide between them, and not of a bonded gate stack. About half of the carbon was free CO₂.", "check_against_measurements": "This method missed its check: for six elements, differences between mean shifts were 0.32 V off, where 0.25 was allowed and predicting no change gives 0.44. That supports a large change's direction, and not its size. The other quantities are unchecked. No measured shift was compared for C. No measured shift was compared for Sn.", "limits": "There is no silicon channel, gate metal or fixed charge, and the layer was put at the interface by hand. The potentials have no explicit long-range electrostatics. PET-MAD's energies favour large dipoles more than r²SCAN's do, so it probably exaggerates differences between layers. The slab's free faces can set its gap. The melt's height is fixed by an assumed volume for each oxide, which the added thickness mostly repeats.", "note": "This is one small glass. Its step scatters from glass to glass by 0.6 to 1.2 V, depending on the layer, so only the mean of many is a prediction. A state's shares are as the DFT code divides it among the atoms, and another division would give other shares.", "zero_of_the_shifts": "The blank only adds HfO₂ to HfO₂, which should shift nothing, yet its vacuum step lies 0.26 ± 0.05 V from that of the stack with no layer, for an unknown cause. So the zero of these shifts is unsure by about that much, and those from the blank were mostly more negative than the measured ones. This layer's mean shift is negative from the blank and positive from the stack with no layer, so the calculation doesn't show which way it moves a threshold.", "threshold_shift_of_all_cells_V": {"mean": -0.036, "standard_error": 0.083, "cells": 109, "mean_from_the_stack_with_no_layer": 0.243}, "r2SCAN": {"vacuum_step_hafnia_less_silica_eV": -0.591, "slab_gap_eV": 2.662, "highest_filled_state_shares": {"Si": 0.0, "O": 0.95, "Hf": 0.04, "Sn": 0.0, "C": 0.0}, "lowest_empty_state_shares": {"Si": 0.05, "O": 0.58, "Hf": 0.04, "Sn": 0.34, "C": 0.01}, "threshold_shift_V": -1.321, "largest_force_left_eV_per_angstrom": 0.442, "dopants": {"C": {"effective_coordination_number": 2.0, "oxygen_bond_angstrom": 1.162, "share_of_its_oxygens_on_Si": 0.0, "share_of_its_oxygens_on_Hf": 0.0}, "Sn": {"effective_coordination_number": 4.66, "oxygen_bond_angstrom": 2.005, "share_of_its_oxygens_on_Si": 0.55, "share_of_its_oxygens_on_Hf": 0.36}}, "Si_O_Si_bridges": 40, "oxygens_on_one_Si": 17, "O_O_bonds": 0}, "structure_from_the_learned_potentials": {"cell_angstrom": [10.5, 10.5, 30.0], "elements": "Si Si O O O O Si Si O Si Si Si O O Si O O O O O Si Si Si O Si Si O O Si Si O Si O O O O O Si Si O O O O O O O O O O O Si O Si O O O Si O O O Si O O O O O O O O Si Si O O O O O O O O Hf Hf O Hf Hf O O Hf O O Hf Hf O O O Hf O O O O O O O Hf O O Hf Hf Hf Hf O O Hf Hf O O O Hf Hf O O O O O O Hf O O Hf Hf O O O O Hf O O Hf O O O Hf O Hf O O Sn O C O O O O Sn O O O O O Sn O Sn O O Sn O C Sn O", "tags": "010100010111011111010101011000001110111100011011101101011010000110011010122222112222222112211212121211111112222112212221112122121212211111221111111111111111111111111111", "positions_angstrom": [[0.085, 1.847, 6.49], [1.238, 8.349, 9.553], [5.733, 1.923, 9.152], [10.076, 0.523, 12.031], [9.48, 2.924, 5.858], [9.494, 8.159, 6.429], [8.336, 3.964, 6.485], [0.858, 1.209, 12.807], [6.788, 7.422, 6.2], [2.948, 3.223, 11.572], [6.801, 1.613, 10.307], [5.599, 2.529, 12.902], [6.843, 3.628, 5.911], [2.785, 7.233, 12.184], [3.494, 8.39, 11.288], [2.68, 4.773, 11.741], [4.475, 1.749, 15.984], [5.147, 7.065, 15.285], [8.656, 5.58, 6.381], [6.982, 10.129, 15.89], [0.212, 9.227, 6.781], [9.67, 4.75, 11.245], [4.4, 2.756, 8.757], [7.311, 2.573, 17.277], [8.275, 7.118, 6.861], [8.849, 7.273, 9.944], [2.156, 9.176, 10.652], [4.267, 8.167, 5.418], [3.259, 9.254, 6.168], [3.869, 7.798, 8.537], [1.657, 8.867, 6.057], [5.261, 3.991, 6.172], [5.525, 0.939, 13.283], [8.236, 8.442, 10.901], [9.353, 9.649, 14.515], [4.216, 2.88, 5.547], [7.264, 9.635, 13.209], [0.159, 2.651, 15.652], [7.913, 10.415, 14.623], [3.55, 3.074, 10.077], [1.594, 2.156, 5.94], [10.28, 0.24, 6.294], [2.362, 7.375, 8.964], [4.492, 7.98, 10.029], [1.36, 10.493, 16.045], [8.092, 7.309, 8.482], [8.313, 1.69, 9.729], [4.608, 9.197, 12.206], [7.903, 4.581, 18.787], [3.715, 9.208, 7.739], [3.922, 2.943, 19.679], [10.465, 7.505, 10.072], [5.203, 6.975, 6.097], [6.311, 3.525, 13.975], [8.313, 3.641, 8.066], [6.476, 0.129, 10.911], [5.89, 10.177, 12.348], [0.012, 2.103, 8.091], [8.609, 5.81, 10.583], [4.516, 6.73, 7.537], [3.172, 1.799, 6.218], [5.078, 5.465, 5.472], [3.427, 1.845, 7.828], [0.365, 5.599, 11.915], [10.059, 3.709, 10.049], [3.462, 0.288, 5.661], [4.916, 3.97, 7.784], [9.716, 3.962, 15.257], [6.507, 2.632, 11.541], [9.313, 2.744, 8.959], [1.85, 5.896, 12.541], [0.502, 9.185, 8.399], [10.315, 4.077, 18.971], [4.273, 4.28, 22.769], [1.796, 2.525, 24.527], [4.605, 6.03, 24.581], [9.855, 2.523, 24.581], [1.796, 6.028, 24.527], [8.077, 1.466, 14.347], [9.47, 6.005, 18.896], [3.162, 9.527, 23.054], [7.045, 9.529, 24.525], [5.75, 7.776, 24.155], [0.499, 4.272, 24.156], [4.273, 0.778, 22.77], [1.745, 7.778, 22.568], [0.498, 7.774, 24.155], [0.235, 7.996, 18.72], [3.175, 1.723, 18.763], [0.501, 0.773, 24.157], [8.413, 9.526, 23.054], [9.965, 1.968, 16.921], [4.997, 4.118, 19.017], [9.525, 0.774, 22.769], [1.549, 5.621, 16.134], [6.995, 7.774, 22.568], [2.988, 9.617, 20.803], [1.796, 9.525, 24.527], [8.158, 9.536, 20.974], [7.047, 6.029, 24.528], [8.124, 5.995, 20.93], [2.763, 7.894, 18.895], [6.698, 4.282, 20.372], [8.406, 0.676, 19.005], [1.443, 7.829, 15.883], [1.49, 7.74, 20.516], [1.11, 4.041, 20.51], [3.162, 6.029, 23.054], [5.748, 0.776, 24.156], [4.604, 9.526, 24.581], [7.043, 2.525, 24.526], [4.368, 9.348, 19.234], [9.458, 9.496, 19.439], [9.856, 6.024, 24.579], [1.745, 4.276, 22.571], [1.648, 2.278, 11.86], [8.412, 2.523, 23.055], [8.413, 6.024, 23.053], [4.602, 2.53, 24.582], [7.962, 2.574, 20.719], [2.891, 2.479, 20.998], [0.828, 0.032, 18.651], [9.523, 4.272, 22.77], [5.359, 2.308, 20.434], [3.162, 2.529, 23.054], [6.995, 0.776, 22.569], [0.258, 8.106, 13.012], [5.748, 4.278, 24.157], [8.905, 2.646, 18.526], [6.993, 4.278, 22.571], [8.254, 7.814, 19.013], [1.745, 0.779, 22.569], [9.524, 7.775, 22.767], [6.794, 7.634, 20.447], [5.32, 7.655, 18.857], [2.961, 6.296, 20.895], [6.804, 0.758, 20.416], [1.68, 3.108, 16.143], [4.274, 7.778, 22.767], [9.855, 9.524, 24.58], [1.6, 0.739, 20.426], [0.292, 2.193, 20.508], [3.972, 5.976, 19.123], [5.712, 9.479, 20.739], [3.091, 5.837, 17.252], [1.018, 9.216, 14.48], [1.824, 5.714, 14.142], [6.365, 6.009, 12.393], [0.365, 9.511, 20.904], [0.358, 6.04, 20.453], [7.134, 6.411, 13.167], [5.754, 0.28, 18.606], [9.28, 9.228, 12.359], [4.069, 2.895, 12.68], [8.9, 3.882, 12.347], [5.592, 5.973, 20.607], [2.708, 4.191, 19.369], [3.931, 8.996, 14.896], [6.111, 1.138, 16.865], [10.405, 5.912, 17.137], [1.621, 8.987, 17.533], [1.875, 0.041, 13.291], [3.403, 9.977, 17.502], [8.268, 3.385, 14.077], [5.591, 5.617, 11.63], [4.542, 8.026, 15.099], [2.746, 1.354, 16.808], [0.297, 1.927, 14.18]]}, "structure_after_r2SCAN": {"cell_angstrom": [10.5, 10.5, 30.0], "elements": "Si Si O O O O Si Si O Si Si Si O O Si O O O O O Si Si Si O Si Si O O Si Si O Si O O O O O Si Si O O O O O O O O O O O Si O Si O O O Si O O O Si O O O O O O O O Si Si O O O O O O O O Hf Hf O Hf Hf O O Hf O O Hf Hf O O O Hf O O O O O O O Hf O O Hf Hf Hf Hf O O Hf Hf O O O Hf Hf O O O O O O Hf O O Hf Hf O O O O Hf O O Hf O O O Hf O Hf O O Sn O C O O O O Sn O O O O O Sn O Sn O O Sn O C Sn O", "tags": "010100010111011111010101011000001110111100011011101101011010000110011010122222112222222112211212121211111112222112212221112122121212211111221111111111111111111111111111", "positions_angstrom": [[0.085, 1.847, 6.49], [1.232, 8.347, 9.553], [5.733, 1.923, 9.152], [10.117, 0.498, 11.93], [9.48, 2.924, 5.858], [9.494, 8.159, 6.429], [8.336, 3.964, 6.485], [0.874, 1.182, 12.755], [6.788, 7.422, 6.2], [2.962, 3.239, 11.57], [6.801, 1.63, 10.308], [5.609, 2.558, 12.899], [6.843, 3.628, 5.911], [2.77, 7.241, 12.157], [3.485, 8.402, 11.28], [2.678, 4.79, 11.698], [4.425, 1.66, 15.901], [5.327, 6.719, 15.203], [8.656, 5.58, 6.381], [6.976, 10.137, 15.839], [0.212, 9.227, 6.781], [9.67, 4.726, 11.233], [4.4, 2.756, 8.757], [7.236, 2.574, 17.176], [8.275, 7.118, 6.861], [8.834, 7.246, 9.947], [2.151, 9.186, 10.635], [4.267, 8.167, 5.418], [3.259, 9.254, 6.168], [3.869, 7.798, 8.537], [1.657, 8.867, 6.057], [5.261, 3.991, 6.172], [5.509, 0.964, 13.254], [8.209, 8.405, 10.906], [9.324, 9.643, 14.444], [4.216, 2.88, 5.547], [7.221, 9.615, 13.177], [0.144, 2.556, 15.608], [7.891, 10.421, 14.565], [3.569, 3.078, 10.08], [1.594, 2.156, 5.94], [10.28, 0.24, 6.294], [2.362, 7.375, 8.964], [4.489, 7.985, 10.027], [1.249, 10.461, 15.975], [8.092, 7.309, 8.482], [8.316, 1.699, 9.735], [4.569, 9.239, 12.197], [7.763, 4.536, 18.722], [3.715, 9.208, 7.739], [3.761, 2.899, 19.594], [10.45, 7.499, 10.054], [5.203, 6.975, 6.097], [6.338, 3.541, 13.973], [8.313, 3.641, 8.066], [6.483, 0.144, 10.907], [5.866, 10.194, 12.332], [0.012, 2.103, 8.091], [8.594, 5.788, 10.595], [4.516, 6.73, 7.537], [3.172, 1.799, 6.218], [5.078, 5.465, 5.472], [3.427, 1.845, 7.828], [0.36, 5.598, 11.872], [10.075, 3.717, 10.02], [3.462, 0.288, 5.661], [4.916, 3.97, 7.784], [9.805, 3.939, 15.198], [6.497, 2.662, 11.527], [9.313, 2.744, 8.959], [1.838, 5.904, 12.499], [0.502, 9.185, 8.399], [10.202, 4.087, 18.828], [4.062, 4.252, 22.681], [1.586, 2.497, 24.439], [4.395, 6.002, 24.492], [9.644, 2.495, 24.493], [1.586, 5.999, 24.439], [8.069, 1.456, 14.213], [9.29, 5.988, 18.799], [2.952, 9.499, 22.966], [6.834, 9.5, 24.437], [5.54, 7.748, 24.067], [0.288, 4.244, 24.068], [4.062, 0.75, 22.682], [1.534, 7.75, 22.48], [0.287, 7.745, 24.067], [0.061, 7.97, 18.636], [3.053, 1.661, 18.684], [0.29, 0.745, 24.068], [8.203, 9.498, 22.965], [9.853, 1.928, 16.845], [4.835, 4.074, 18.922], [9.314, 0.746, 22.681], [1.342, 5.658, 16.048], [6.785, 7.745, 22.48], [2.787, 9.592, 20.708], [1.586, 9.497, 24.439], [7.964, 9.513, 20.874], [6.836, 6.0, 24.44], [7.918, 5.968, 20.84], [2.591, 7.863, 18.825], [6.524, 4.252, 20.289], [8.251, 0.653, 18.915], [1.268, 7.809, 15.824], [1.297, 7.711, 20.438], [0.945, 4.025, 20.409], [2.951, 6.001, 22.966], [5.537, 0.748, 24.068], [4.394, 9.498, 24.492], [6.832, 2.497, 24.437], [4.202, 9.321, 19.162], [9.274, 9.465, 19.349], [9.645, 5.996, 24.49], [1.534, 4.248, 22.482], [1.68, 2.272, 11.852], [8.201, 2.495, 22.967], [8.202, 5.996, 22.965], [4.392, 2.502, 24.494], [7.788, 2.543, 20.634], [2.689, 2.444, 20.902], [0.667, -0.009, 18.566], [9.312, 4.244, 22.682], [5.18, 2.28, 20.371], [2.952, 2.5, 22.965], [6.784, 0.747, 22.481], [0.24, 8.106, 12.934], [5.537, 4.249, 24.069], [8.811, 2.626, 18.48], [6.782, 4.25, 22.483], [8.073, 7.788, 18.932], [1.535, 0.75, 22.481], [9.313, 7.747, 22.678], [6.606, 7.604, 20.362], [5.144, 7.633, 18.776], [2.754, 6.248, 20.802], [6.642, 0.725, 20.338], [1.661, 2.957, 16.098], [4.063, 7.75, 22.679], [9.644, 9.496, 24.492], [1.411, 0.709, 20.347], [0.091, 2.174, 20.328], [3.794, 5.935, 19.05], [5.519, 9.455, 20.664], [2.874, 5.82, 17.176], [0.954, 9.206, 14.421], [1.788, 5.714, 14.089], [6.794, 6.183, 12.898], [0.166, 9.484, 20.824], [0.163, 6.013, 20.369], [7.741, 6.173, 13.593], [5.61, 0.255, 18.525], [9.271, 9.244, 12.305], [4.083, 2.958, 12.689], [8.956, 3.799, 12.324], [5.398, 5.937, 20.51], [2.553, 4.149, 19.28], [3.898, 8.526, 14.937], [6.06, 1.116, 16.81], [10.182, 5.935, 17.025], [1.467, 8.955, 17.475], [1.883, 0.01, 13.257], [3.273, 9.903, 17.392], [8.293, 3.397, 14.076], [5.865, 6.198, 12.211], [4.604, 7.614, 15.079], [2.699, 1.28, 16.728], [0.263, 1.863, 14.118]]}, "run_times": ["melt and quench of 2 cells with the learned potential PET-MAD, 64 runs (168 atoms): 2,251 to 5,944 s each on 4 vCPUs (AMD EPYC, Intel Xeon).", "r²SCAN relaxation, 119 runs (168 atoms): 182 to 920 s each on 16 vCPUs (AMD EPYC, Intel Xeon).", "HSE06 single point, 4 runs (168 atoms): 528 to 928 s each on 16 vCPUs (AMD EPYC, Intel Xeon)."]}